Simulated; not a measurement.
{"formula": "Pb6(Te2O6)(TeO3)2Br4", "space_group": "C2/m", "property": "lattice thermal conductivity", "of": {"temperature_K": 300}, "method": {"name": "harmonic phonons by finite displacements in r²SCAN", "program": "Our DFT code for the forces and phonopy 4.13 for the interpolation, with our own scripts for the force constants and sums", "known_error": "In our tests of r²SCAN, 11 of 136 crystals with a measured structure had an imaginary mode, and in 7 crystals whose lowest mode was at 20i to 73i cm⁻¹, VASP's lay within 9 cm⁻¹ of it."}, "notes": ["Wavevectors q are in the reciprocal axes of the conventional cell.", "The vibrations are calculated without spin–orbit coupling, which can shift them with such heavy atoms.", "The remaining notes are on the crystal's structure and ground state.", "The gap in r²SCAN is typically 20 to 30% too narrow, by our tests.", "With spin–orbit coupling a gap in r²SCAN is usually too narrow, so it needn't be nearer the real one than the gap without."], "structure": {"cell": {"a": 17.074, "b": 5.701, "c": 11.133, "beta": 105.06}, "sites": [["Pb", "4i", 0.0253, 0, 0.2002], ["Pb", "4i", 0.2572, 0, 0.208], ["Pb", "4i", 0.3349, 0, 0.6112], ["Te", "4i", 0.1307, 0, 0.5823], ["Te", "4i", 0.3996, 0, 0.9484], ["Br", "4i", 0.182, 0, 0.8989], ["Br", "4i", 0.461, 0, 0.3074], ["O", "4g", 0, 0.287, 0], ["O", "4i", 0.1158, 0, 0.4102], ["O", "8j", 0.1313, 0.2688, 0.184], ["O", "8j", 0.2105, 0.2375, 0.6131]], "relaxed_in": "r²SCAN", "starting_structure": "a measured one from the Crystallography Open Database"}, "values": {"conductivity_W_per_m_K": null}, "ground_state": {"method": "r²SCAN", "program": "our DFT code", "energy_above_hull_meV_per_atom": 0, "magnetic_order": "none"}, "notes_on_the_results": {"notes": ["No conductivity was calculated, since the Boltzmann equation needs every phonon to be real.", "There are imaginary modes at 3 of the 6 wavevectors that were calculated. The lowest calculated mode is 19i cm⁻¹ at the zone-boundary point q = (1, 0, 0). It has 36% of its kinetic energy on Te, 33% on O, 17% on Pb and 14% on Br. O moves furthest. So the crystal would probably distort at 0 K, unless zero-point motion prevents it. Heat can make such a structure stable, which harmonic phonons can't show."]}, "run_times": {"this_property": ["Our DFT code, r²SCAN single point, 199 runs: from 10 s (26 atoms, 48 k-points) to 87 s (52 atoms, 24 k-points) on 16 vCPUs, summing to 1.9 h.", "Our DFT code, r²SCAN DFPT permittivity and Born charges with their ground state (26 atoms, 25 k-points, further k-points of its own for the field's response): 25 s on 16 vCPUs (AMD EPYC).", "phonopy, phonon spectrum and thermal properties from given force constants (26 atoms): 8 s on 4 vCPUs (AMD EPYC).", "phonopy, phonon density of states from given force constants (26 atoms): 4 s on 4 vCPUs (AMD EPYC).", "Together these used 30 vCPU-hours."]}}